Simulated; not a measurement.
{"series": "On CaF₂(111), Al(CH₃)₂L hands one L to one Ca atom, and leaves with one of the surface's halogen atoms", "what_changes": "the ligand L", "about": "These values are gathered from the members' own records, and the series may have further members that aren't given here. A pair of members is compared in the methods that have both. The methods disagree on it if two put it in opposite orders, each by more than any stated margin, and it's otherwise too close to tell if one is within that margin. Signs are counted likewise. A percentage is null where the mean size is within the margin. Agreement between methods doesn't show that they're right.", "quantities": [{"quantity": "the largest rise on the whole way from the reactants to the products, any desorption included, in eV", "methods_and_checks": ["A model of a step in thermal atomic layer etching. Materials and reagents are varied systematically, so this pair needn't be a known or workable etch. A star marks what is bound to the surface. Each gas is the one written molecule, though some would condense or form dimers, as those of Al and Ga do strongly. Plane-wave PAW DFT on slabs in the DFT code, with no zero-point terms. A learned potential proposed the structures, r²SCAN+rVV10 converged them, and any other method is a single point on those. This sort missed our check against the temperatures at which chlorosilanes begin to exchange Cl for F on fluoride powders, which tests only an order. Over 14 cases, the path's highest point over the free reagent in r²SCAN+rVV10 put 16 of 22 like pairs (73%) in the measured order, where the mark was 75% and chance gives 50%. No other reagent or sort of surface was tested. Si(CH₃)₄, which doesn't react, lay above SiCl₄ on 5 of the 5 fluorides that have both values, where the mark was 5 of 6. No single step's measured barrier was found. RPBE has no dispersion term, so can put a state that dispersion binds, as it does a large adsorbed molecule, far too high. The methods' agreement is therefore also counted without it. A search with twice the effort and another seed led DFT to a highest saddle or a product over 0.1 eV lower in 8 of 28 repeated cases (by up to 1.19 eV), and to another sort of outcome in 3. On bare oxides alone, it found a lower one in 4 of 7. "], "members": [{"member": "CH₃", "note": "F* + Al(CH₃)₃ → CH₃* + AlF(CH₃)₂. Al goes to a bridging F that isn't bonded to that Ca atom. Once the gas had left, the ligand moved to another atom. The path was followed only to where the leaving halogen is still bonded to the surface, so a saddle may follow, and the rise may be larger. No saddle was found on its path. Its own record lists a doubt. It counts from the gas bound at another site.", "r²SCAN+rVV10": 2.67, "HSE06-D3(BJ)": 2.7, "rev-vdW-DF2": 2.32, "RPBE": 1.45, "ωB97M-V": 2.55}, {"member": "Cl", "note": "F* + AlCl(CH₃)₂ → Cl* + AlF(CH₃)₂. Al goes to a bridging F of the same Ca atom. The Al–F bond is already made at the path's start, and its forming may have a barrier. In r²SCAN+rVV10 this path's own products lie 0.5 eV above the saddle. In r²SCAN+rVV10 another proposed path, which wasn't followed, has a saddle 0.6 eV lower. Its own record lists a doubt.", "r²SCAN+rVV10": 1.9, "HSE06-D3(BJ)": 1.93, "rev-vdW-DF2": 1.58, "RPBE": 0.81, "ωB97M-V": 1.79}], "agreement": {"margin": 0.03, "all methods but RPBE": {"on_each_member's_sign": {"agree": 2, "disagree": 0}, "on_each_pair's_order": {"agree": 1, "disagree": 0}}, "all methods": {"on_each_member's_sign": {"agree": 2, "disagree": 0}, "on_each_pair's_order": {"agree": 1, "disagree": 0}}, "HSE06-D3(BJ) against r²SCAN+rVV10": {"on_each_member's_sign": {"agree": 2, "disagree": 0}, "on_each_pair's_order": {"agree": 1, "disagree": 0}, "mean_difference": 0.03, "mean_absolute_difference_as_percent_of_the_mean_size": 1.3, "mean_absolute_difference_in_changes_between_members_as_percent_of_their_mean_size": 0.0}, "rev-vdW-DF2 against r²SCAN+rVV10": {"on_each_member's_sign": {"agree": 2, "disagree": 0}, "on_each_pair's_order": {"agree": 1, "disagree": 0}, "mean_difference": -0.335, "mean_absolute_difference_as_percent_of_the_mean_size": 14.7, "mean_absolute_difference_in_changes_between_members_as_percent_of_their_mean_size": 3.9}, "ωB97M-V against r²SCAN+rVV10": {"on_each_member's_sign": {"agree": 2, "disagree": 0}, "on_each_pair's_order": {"agree": 1, "disagree": 0}, "mean_difference": -0.115, "mean_absolute_difference_as_percent_of_the_mean_size": 5.0, "mean_absolute_difference_in_changes_between_members_as_percent_of_their_mean_size": 1.3}, "RPBE against r²SCAN+rVV10": {"on_each_member's_sign": {"agree": 2, "disagree": 0}, "on_each_pair's_order": {"agree": 1, "disagree": 0}, "mean_difference": -1.15, "mean_absolute_difference_as_percent_of_the_mean_size": 50.5, "mean_absolute_difference_in_changes_between_members_as_percent_of_their_mean_size": 16.9}}}, {"quantity": "the adsorption energy, in eV", "methods_and_checks": ["A model of a step in thermal atomic layer etching. Materials and reagents are varied systematically, so this pair needn't be a known or workable etch. A star marks what is bound to the surface. Each gas is the one written molecule, though some would condense or form dimers, as those of Al and Ga do strongly. Plane-wave PAW DFT on slabs in the DFT code, with no zero-point terms. A learned potential proposed the structures, r²SCAN+rVV10 converged them, and any other method is a single point on those. This sort missed our check against the temperatures at which chlorosilanes begin to exchange Cl for F on fluoride powders, which tests only an order. Over 14 cases, the path's highest point over the free reagent in r²SCAN+rVV10 put 16 of 22 like pairs (73%) in the measured order, where the mark was 75% and chance gives 50%. No other reagent or sort of surface was tested. Si(CH₃)₄, which doesn't react, lay above SiCl₄ on 5 of the 5 fluorides that have both values, where the mark was 5 of 6. No single step's measured barrier was found. RPBE has no dispersion term, so can put a state that dispersion binds, as it does a large adsorbed molecule, far too high. The methods' agreement is therefore also counted without it. A search with twice the effort and another seed led DFT to a highest saddle or a product over 0.1 eV lower in 8 of 28 repeated cases (by up to 1.19 eV), and to another sort of outcome in 3. On bare oxides alone, it found a lower one in 4 of 7. "], "members": [{"member": "CH₃", "note": "F* + Al(CH₃)₃ → CH₃* + AlF(CH₃)₂. The gas is bound as an adduct, by its Al to the surface's F. Once the gas had left, the ligand moved to another atom. Its own record lists a doubt.", "r²SCAN+rVV10": -1.6, "HSE06-D3(BJ)": -1.66, "rev-vdW-DF2": -1.26, "RPBE": -0.29, "ωB97M-V": -1.5}, {"member": "Cl", "note": "F* + AlCl(CH₃)₂ → Cl* + AlF(CH₃)₂. The gas is bound as an adduct, by its Al to the surface's F. Its own record lists a doubt.", "r²SCAN+rVV10": -1.84, "HSE06-D3(BJ)": -1.92, "rev-vdW-DF2": -1.5, "RPBE": -0.6, "ωB97M-V": -1.74}], "agreement": {"margin": 0.03, "all methods but RPBE": {"on_each_member's_sign": {"agree": 2, "disagree": 0}, "on_each_pair's_order": {"agree": 1, "disagree": 0}}, "all methods": {"on_each_member's_sign": {"agree": 2, "disagree": 0}, "on_each_pair's_order": {"agree": 1, "disagree": 0}}, "HSE06-D3(BJ) against r²SCAN+rVV10": {"on_each_member's_sign": {"agree": 2, "disagree": 0}, "on_each_pair's_order": {"agree": 1, "disagree": 0}, "mean_difference": -0.07, "mean_absolute_difference_as_percent_of_the_mean_size": 4.1, "mean_absolute_difference_in_changes_between_members_as_percent_of_their_mean_size": 8.3}, "rev-vdW-DF2 against r²SCAN+rVV10": {"on_each_member's_sign": {"agree": 2, "disagree": 0}, "on_each_pair's_order": {"agree": 1, "disagree": 0}, "mean_difference": 0.34, "mean_absolute_difference_as_percent_of_the_mean_size": 19.8, "mean_absolute_difference_in_changes_between_members_as_percent_of_their_mean_size": 0.0}, "ωB97M-V against r²SCAN+rVV10": {"on_each_member's_sign": {"agree": 2, "disagree": 0}, "on_each_pair's_order": {"agree": 1, "disagree": 0}, "mean_difference": 0.1, "mean_absolute_difference_as_percent_of_the_mean_size": 5.8, "mean_absolute_difference_in_changes_between_members_as_percent_of_their_mean_size": 0.0}, "RPBE against r²SCAN+rVV10": {"on_each_member's_sign": {"agree": 2, "disagree": 0}, "on_each_pair's_order": {"agree": 1, "disagree": 0}, "mean_difference": 1.28, "mean_absolute_difference_as_percent_of_the_mean_size": 74.1, "mean_absolute_difference_in_changes_between_members_as_percent_of_their_mean_size": 29.2}}}, {"quantity": "the reaction energy, in eV", "methods_and_checks": ["A model of a step in thermal atomic layer etching. Materials and reagents are varied systematically, so this pair needn't be a known or workable etch. A star marks what is bound to the surface. Each gas is the one written molecule, though some would condense or form dimers, as those of Al and Ga do strongly. Plane-wave PAW DFT on slabs in the DFT code, with no zero-point terms. A learned potential proposed the structures, r²SCAN+rVV10 converged them, and any other method is a single point on those. This sort missed our check against the temperatures at which chlorosilanes begin to exchange Cl for F on fluoride powders, which tests only an order. Over 14 cases, the path's highest point over the free reagent in r²SCAN+rVV10 put 16 of 22 like pairs (73%) in the measured order, where the mark was 75% and chance gives 50%. No other reagent or sort of surface was tested. Si(CH₃)₄, which doesn't react, lay above SiCl₄ on 5 of the 5 fluorides that have both values, where the mark was 5 of 6. No single step's measured barrier was found. RPBE has no dispersion term, so can put a state that dispersion binds, as it does a large adsorbed molecule, far too high. The methods' agreement is therefore also counted without it. A search with twice the effort and another seed led DFT to a highest saddle or a product over 0.1 eV lower in 8 of 28 repeated cases (by up to 1.19 eV), and to another sort of outcome in 3. On bare oxides alone, it found a lower one in 4 of 7. "], "members": [{"member": "CH₃", "note": "F* + Al(CH₃)₃ → CH₃* + AlF(CH₃)₂. Once the gas had left, the ligand moved to another atom. Its own record lists a doubt.", "r²SCAN+rVV10": 1.08, "HSE06-D3(BJ)": 1.04, "rev-vdW-DF2": 1.07, "RPBE": 1.16, "ωB97M-V": 1.06}, {"member": "Cl", "note": "F* + AlCl(CH₃)₂ → Cl* + AlF(CH₃)₂. Its own record lists a doubt.", "r²SCAN+rVV10": -0.41, "HSE06-D3(BJ)": -0.47, "rev-vdW-DF2": -0.35, "RPBE": -0.2, "ωB97M-V": -0.42}], "agreement": {"margin": 0.03, "all methods but RPBE": {"on_each_member's_sign": {"agree": 2, "disagree": 0}, "on_each_pair's_order": {"agree": 1, "disagree": 0}}, "all methods": {"on_each_member's_sign": {"agree": 2, "disagree": 0}, "on_each_pair's_order": {"agree": 1, "disagree": 0}}, "HSE06-D3(BJ) against r²SCAN+rVV10": {"on_each_member's_sign": {"agree": 2, "disagree": 0}, "on_each_pair's_order": {"agree": 1, "disagree": 0}, "mean_difference": -0.05, "mean_absolute_difference_as_percent_of_the_mean_size": 6.7, "mean_absolute_difference_in_changes_between_members_as_percent_of_their_mean_size": 1.3}, "rev-vdW-DF2 against r²SCAN+rVV10": {"on_each_member's_sign": {"agree": 2, "disagree": 0}, "on_each_pair's_order": {"agree": 1, "disagree": 0}, "mean_difference": 0.025, "mean_absolute_difference_as_percent_of_the_mean_size": 4.7, "mean_absolute_difference_in_changes_between_members_as_percent_of_their_mean_size": 4.7}, "ωB97M-V against r²SCAN+rVV10": {"on_each_member's_sign": {"agree": 2, "disagree": 0}, "on_each_pair's_order": {"agree": 1, "disagree": 0}, "mean_difference": -0.015, "mean_absolute_difference_as_percent_of_the_mean_size": 2.0, "mean_absolute_difference_in_changes_between_members_as_percent_of_their_mean_size": 0.7}, "RPBE against r²SCAN+rVV10": {"on_each_member's_sign": {"agree": 2, "disagree": 0}, "on_each_pair's_order": {"agree": 1, "disagree": 0}, "mean_difference": 0.145, "mean_absolute_difference_as_percent_of_the_mean_size": 19.5, "mean_absolute_difference_in_changes_between_members_as_percent_of_their_mean_size": 8.7}}}]}